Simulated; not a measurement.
{"formula": "Zr5Ti7O24", "space_group": "Pc", "property": "point defect", "of": {"defect": "Zr on Ti's site", "site": ["Ti", "2a", 0.3534, 0.0835, 0.7489]}, "method": {"name": "r²SCAN supercell at one k-point, searched from several starting structures in PBEsol, corrected for its size, and set against HSE06's band edges", "program": "VASP 6.6.1, with our DFT code for the band edges and the permittivity, and pydefect 0.10.1 for the correction", "known_error": "This sort of defect wasn't checked systematically, but donors' levels deeper than 0.1 eV were 0.4 eV from measured ones on average, and anion vacancies' 0.6 eV; formation energies were 0.5 eV off for Schottky and Frenkel pairs, nearly all in halides, and a like calculation of neutral oxygen vacancies was 0.8 eV off."}, "notes": ["Where Zr has a partly filled d or f shell, its levels are less sure, since r²SCAN misplaces such a shell.", "O₂ is taken as no richer than at 1000 K and 1 bar, and all else is at 0 K.", "An electron that might trap itself beside it wasn't sought. This Zr has no valence electron left to give once the defect's charge is 0, so at +2 the further holes are on the host's atoms. Only the nearest neighbours are listed, so longer bonds may be left out. In such a compound of Ti, HSE06's gap may be too wide as well as too narrow, and the levels' depths err with it. The edges' error also passes into the formation energies of charged states, and of those with a shallow or localised carrier.", "The remaining notes are on the crystal's structure and ground state.", "In a wide-gap oxide of Ti, V, Nb, Ta, Mo or W, the gap in r²SCAN is typically 0 to 15% below the measured edge of absorption, by our tests."], "caution": "Some of these results are doubtful; see the notes after them.", "structure": {"cell": {"a": 5.352, "b": 14.392, "c": 11.375, "beta": 118.16}, "sites": [["Zr", "2a", 0, 0.0793, 0], ["Zr", "2a", -0.0001, 0.2516, 0.466], ["Zr", "2a", 0.2874, 0.2568, 0.2207], ["Zr", "2a", 0.4994, 0.2549, 0.9707], ["Zr", "2a", 0.7786, 0.251, 0.7159], ["Ti", "2a", 0.2982, 0.4179, 0.6835], ["Ti", "2a", 0.3534, 0.0835, 0.7489], ["Ti", "2a", 0.4155, 0.4204, 0.4347], ["Ti", "2a", 0.4724, 0.0847, 0.4928], ["Ti", "2a", 0.8022, 0.4223, 0.1843], ["Ti", "2a", 0.8403, 0.0845, 0.2418], ["Ti", "2a", 0.9175, 0.419, 0.9337], ["O", "2a", 0.0141, 0.3302, 0.6259], ["O", "2a", 0.0565, 0.34, 0.328], ["O", "2a", 0.072, 0.0065, 0.1698], ["O", "2a", 0.0834, 0.3317, 0.8738], ["O", "2a", 0.0777, 0.0225, 0.4038], ["O", "2a", 0.1894, 0.4887, 0.5177], ["O", "2a", 0.1939, 0.1678, 0.8156], ["O", "2a", 0.198, 0.4902, 0.2686], ["O", "2a", 0.2263, 0.1692, 0.3536], ["O", "2a", 0.2847, 0.1814, 0.065], ["O", "2a", 0.3235, 0.1621, 0.6029], ["O", "2a", 0.4477, 0.3372, 0.5779], ["O", "2a", 0.5115, 0.3382, 0.1253], ["O", "2a", 0.5539, 0.3383, 0.8287], ["O", "2a", 0.5504, 0.0024, 0.6509], ["O", "2a", 0.5774, 0.0079, 0.909], ["O", "2a", 0.5922, 0.3347, 0.3775], ["O", "2a", 0.6928, 0.4904, 0.0182], ["O", "2a", 0.6956, 0.4869, 0.7674], ["O", "2a", 0.6945, 0.1738, 0.3105], ["O", "2a", 0.7139, 0.1636, 0.8478], ["O", "2a", 0.7669, 0.1699, 0.5606], ["O", "2a", 0.8276, 0.1657, 0.1039], ["O", "2a", 0.9457, 0.339, 0.0776]], "relaxed_in": "r²SCAN", "starting_structure": "a calculated one from the Materials Project"}, "values": {"host_band_gap_eV": 4.84, "stable_charges": [0], "further_charges_may_be_stable": true, "transition_levels": [], "formation_energy_with_fermi_level_at_valence_band_top_eV": {"0": 0.31}, "formation_energy_with_fermi_level_in_mid_gap_eV": 0.31, "growth_for_these_energies": {"favours_the_defect": "most", "chemical_potentials_from_elements_at_0_K_eV": {"Zr": -9.03, "Ti": -7.78}, "in_equilibrium_with": ["the phases into which the crystal would decompose, in its place", "solid TiO₂ from the Materials Project", "solid ZrO₂ from the Materials Project"]}}, "ground_state": {"method": "r²SCAN", "program": "our DFT code", "energy_above_hull_meV_per_atom": 13, "magnetic_order": "none"}, "notes_on_the_results": {"notes": ["Charges from +2 to −2 were calculated, in a supercell of 144 atoms whose images lie 10.7 Å apart. There, at one mean-value k-point, away from Γ, VASP relaxed 18 defect structures with PBEsol, and then, with r²SCAN, the best at each charge that the defect held. A relaxation stops, often at its first step in the second functional, once it is predicted to gain under 4 meV more in the first or 8 meV in the second, and that gain is counted. One that runs out of steps may have up to 50 meV left. The size correction (after Kumagai and Oba) uses a static permittivity of 22 to 65 by axis. Of three sites it is on the one that is lowest at a charge of 0, by 0.09 and 0.22 eV in PBEsol. Its other charges were started only there, and on another site its levels may differ. Of the seven sites that Ti has, only three were calculated.", "Aligned by the mean electrostatic potential, HSE06's valence-band top lies 0.68 eV below r²SCAN's, and its conduction-band bottom 0.60 eV above r²SCAN's, whose gap is 3.55 eV with the supercell's settings. Unless it is said below, a deep level stays put while those edges move, so its depth changes by that edge's shift.", "At a charge of 0, it has 6 O at 1.99 to 2.23 Å, where Ti had 6 O at 1.84 to 2.20 Å. At a charge of +2, it has 7 O at 1.97 to 2.38 Å, where Ti had 6 O at 1.84 to 2.20 Å, and lies 0.4 Å off the site, and 2 O atoms have moved 0.7 to 0.8 Å off their sites, and two O have formed a bond of 1.51 Å. At a charge of +1 the defect has the localised hole. 53% of its orbital is on one O, with 20% on another O nearby. The first O's 3 bonds to Zr, of 2.00 to 2.19 Å, lengthen by between 0.08 and 0.11 Å.", "These energies put the crystal 13 meV per atom above its competing phases of other formulas, which is within the functional's error, so it is taken as level with them, which narrows the chemical potentials' range or fixes them.", "The following capture's numbers are only for information, and aren't settled, since the energy of one of its two charges isn't. At a charge of +1 the defect can capture an electron from the conduction-band bottom, which frees 4.24 eV. The atoms then move, by 2.1 amu^½ Å in mass-weighted distance, and give 1.01 eV to phonons, so the emission peaks at 3.22 eV. Of that relaxation, 0.22 eV is the correction for the cell's size, mostly for the ions' polarisation beyond it. The motion and its forces are only those within the cell. By the forces that set off that motion, the phonons' mean energy is 64 meV, and so the Huang–Rhys factor is 16. That makes the band 0.60 eV wide at half its height in the cold, and 0.65 eV at 300 K. The two states' parabolas cross 2.6 eV up, which is the classical barrier to capture without light. Any error in HSE06's gap passes into these energies.", "A hole traps itself beside it by 0.60 eV, and in the perfect crystal by 0.58 eV, so the defect hardly binds it, and the energy and levels at a charge of +1 aren't counted. Whether a charge more positive than 0 is stable isn't known, since that turns on an energy that this method can't give.", "These numbers aren't settled, and are only for information. With the Fermi level at the valence-band top, the formation energy came out at −0.79 eV at a charge of +2 and −0.29 eV at +1. A localised carrier's energy is from an orbital of the distorted cell without it, and moves with its band edge from r²SCAN to HSE06. Counted from the valence-band top, the runs put the level (+2/+1) at 0.50 eV and the level (+1/0) at 0.60 eV."]}, "run_times": {"this_property": ["Our DFT code, r²SCAN single point (72 atoms, 20 k-points): 83 s on 4 vCPUs (Intel Xeon 6975P-C).", "Our DFT code, HSE06 single point with band energies (72 atoms, 8 k-points, bands at 3 k-points): 11 min on 32 vCPUs (Intel Xeon).", "Our DFT code, r²SCAN single point with band energies (72 atoms, 24 k-points, bands at 4 k-points): 99 s on 4 vCPUs (AMD EPYC 9R45).", "Our DFT code, r²SCAN DFPT Γ-point phonons, permittivity and Born charges with their ground state (72 atoms, 20 k-points, further k-points of its own for the field's response): 17 min on 16 vCPUs (AMD EPYC).", "pydefect, finite-size charge corrections, 22 runs: 2 to 11 s each on 4 vCPUs, summing to 1.7 min.", "Its runs, timed or not, include those on the perfect crystal, and any on an element, but not those behind its hull of competing phases."]}}